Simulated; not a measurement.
{"formula": "Y6NiBi2", "space_group": "P-62m", "property": "relaxed structure and formation energy", "method": {"name": "r²SCAN+rVV10", "program": "our DFT code", "known_error": "On compounds with a large volume per atom in our tests, it missed measured formation enthalpies by 0.06 eV per atom and volumes by 1.7% on average. Its competing phases and elements may have used any of our builds. Put on one zero, their energies agreed within 0.13 meV per atom in nine of ten, but about one magnetic run in fifty ended in another state."}, "notes": ["A learned potential took the relaxation's first steps, and DFT finished it. No distortion of lower symmetry was looked for, except any that an order of spins or orbitals brings, so the crystal may be unstable against one.", "The values with spin–orbit coupling rest on a further run, with no atom moved and the spins started along c. All the others leave it out. In our tests on six compounds, our DFT code and VASP differed by 0.01 eV per atom on average in the coupling's effect on the formation energy.", "The hull is built from a list of measured and predicted phases of these elements, in the same method. Most of those were relaxed by a learned potential and then loosely by DFT, which in a few left the potential's cell as it was.", "In our tests the cohesive energies of 22 transition metals missed by 0.4 eV per atom on average, and a compound carries its elements' errors in proportion.", "Without spin–orbit coupling, which lowers free atoms of Tl, Pb, Bi and Po, the cohesive energy is too high.", "The states at the Fermi level are averaged over about 0.1 eV.", "A label such as Y1 counts that element's sites, in the structure's order.", "Our list of phases has no other structure of this formula, so none was compared.", "r²SCAN+rVV10 can give a metal moments that are too large, or that the real one lacks, and can choose the wrong order."], "structure": {"cell": {"a": 8.383, "c": 4.092}, "sites": [["Y", "3f", 0.4022, 0, 0], ["Y", "3g", 0.7651, 0, 0.5], ["Ni", "1a", 0, 0, 0], ["Bi", "2d", "1/3", "2/3", 0.5]], "relaxed_in": "r²SCAN+rVV10", "before_relaxation": {"source": "a calculated one from the Open Quantum Materials Database", "space_group": "P-62m", "cell": {"a": 8.445, "c": 4.074}, "sites": [["Y", "3f", 0.3993, 0, 0], ["Y", "3g", 0.7646, 0, 0.5], ["Ni", "1a", 0, 0, 0], ["Bi", "2d", "1/3", "2/3", 0.5]]}}, "values": {"formation_energy_eV_per_atom": -0.624, "energy_above_hull_meV_per_atom": 4, "cohesive_energy_eV_per_atom": 4.63, "band_gap_eV": 0.0, "states_at_fermi_level_per_eV_per_atom": 0.55, "unenhanced_sommerfeld_coefficient_mJ_per_K2_per_mol_of_atoms": 1.3, "density_g_per_cm3": 6.73, "volume_Å3_per_atom": 27.67, "magnetic_order": "ferromagnetic", "kind_of_order_is_decided_in_this_method": true, "net_moment_μB_per_formula_unit": 4.4, "formation_energy_with_spin_orbit_eV_per_atom": -0.608, "band_gap_with_spin_orbit_eV": 0.0, "states_at_fermi_level_with_spin_orbit_per_eV_per_atom": 0.56, "dimensions_of_bonding": 3, "is_polar": false, "nearest_neighbours_Å": {"Y–Ni": 2.84, "Y–Bi": 3.27}, "neighbours": {"Y1": "4 Bi at 3.27 Å, 1 Ni at 3.37 Å and 6 Y (4 at 3.58 and 2 at 3.67 Å)", "Y2": "2 Ni at 2.84 Å (92° apart), 2 Bi at 3.29 Å and 8 Y (2 at 3.41, 4 at 3.58 and 2 at 3.67 Å)", "Ni": "9 Y (6 at 2.84 and 3 at 3.37 Å)", "Bi": "9 Y (6 at 3.27 and 3 at 3.29 Å)"}, "lowest_mixture_of_other_formulas": [{"formula": "Y5NiBi2", "space_group": "Pnma", "share_of_atoms": 0.889, "formation_energy_eV_per_atom": -0.707, "structure_is_by_analogy": true}, {"formula": "Y", "share_of_atoms": 0.111}], "energy_above_that_mixture_meV_per_atom": 4}, "notes_on_the_results": {"notes": ["The formation energy is relative to hcp Y (ferromagnetic in r²SCAN+rVV10, unlike the real metal; the moments lower that metal by about 40 meV per Y atom), ferromagnetic fcc Ni and rhombohedral Bi.", "The relaxed crystal is itself among the listed phases, one built by analogy."]}, "run_times": {"relaxation_and_ground_state": ["The learned potential PET-OMat, first guess at the structure, which DFT may not use (9 atoms): 9 s on 4 vCPUs (AMD EPYC).", "Our DFT code, r²SCAN+rVV10 single point, 7 runs (9 atoms): from 20 s (250 k-points, light settings) to 38 s (250 k-points, spin-polarised, light settings) on 4 vCPUs (AMD EPYC), summing to 3.3 min.", "Our DFT code, r²SCAN+rVV10 single point, 3 runs (9 atoms, spin-polarised): from 15 s to 24 s (both of those: 250 k-points, light settings) on 16 vCPUs (AMD EPYC), summing to 58 s.", "Our DFT code, r²SCAN+rVV10 relaxation, 2 runs (9 atoms, 225 k-points): 13 s (6 steps) and 21 s (spin-polarised, 5 steps) on 16 vCPUs (AMD EPYC).", "Our DFT code, r²SCAN+rVV10 single point with band energies (9 atoms, 432 k-points, bands at 98 k-points, spin-polarised): 27 s on 16 vCPUs (AMD EPYC).", "Our DFT code, r²SCAN+rVV10 single point with density of states (9 atoms, 112 k-points, 896-point k-mesh for the density of states, spin-polarised): 24 s on 16 vCPUs (AMD EPYC).", "Our DFT code, r²SCAN+rVV10+SOC single point with density of states (9 atoms, 112 k-points, 896-point k-mesh for the density of states): 51 s on 16 vCPUs (AMD EPYC).", "Together these used 66 vCPU-minutes."]}}